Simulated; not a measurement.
{"material": "amorphous Si₀.₇Lu₀.₃O₁.₈₅ on 4H-SiC", "family": "amorphous insulators on GaN and silicon carbide", "design": {"channel": "4H-SiC", "host": "Si", "guest": "Lu", "share": 0.3, "nitrogen": 0}, "what": "one cell of amorphous Si₀.₇Lu₀.₃O₁.₈₅", "formula": "Lu12O74Si28", "method": "Quenched from the melt with the learned potential PET-MAD, which also gave the vibrations, and relaxed with its cell in r²SCAN (our DFT code). The gap with vibrations is from one snapshot, so its difference from the gap at rest is noisy. A gap is at Γ. It passes over one filled level for every 20 anions, and up to as many empty ones that are spread over fewer than ten atoms. The optical permittivity is from r²SCAN in VASP.", "check_against_measurements": {"summary": "Barriers for holes were compared with 18 photoemission values from three groups, mostly of simple oxides on GaN. A change of insulator within one group's values was 0.63 eV off, against 1.03 eV for predicting no change, but among the metal oxides alone it was hardly better than predicting no change. Barriers for electrons failed the same check (1.6 eV off, no better than no change), and oxynitrides, the interface's own dipole and the other properties are unchecked.", "properties": {"barrier for holes": {"bar": "missed, with an error in a change of 0.63 eV, where 0.5 was allowed and predicting no change gives 1.03", "least_change_taken_as_resolved": "0.65 eV"}}, "failed": {"barrier for electrons": "an error in a change of 1.63 eV, against a bar of 0.50 and 1.60 for predicting no change"}}, "known_limit": "Against 12 measured cases on GaN and SiC, ten of this method's conduction edges were within about 0.8 eV, as often high as low. MgO's was about 3 eV too low, and that of an oxide of Al and Ti 1.5 eV too high. So a change in the barrier for electrons between insulators was no better than predicting none.", "caveats": ["By our own rule, a cell is partly crystallised if its cations' strongest Bragg peak is over half a perfect crystal's. Glassy ones have 0.15 to 0.4 of it, and some lie between.", "The hybrid's gaps of these glasses can miss those of real films by about 2 eV either way. Silica's is 9.9 eV against a measured 8.9 (Afanas'ev and Stesmans, 2000), and MgO's barriers on GaN are 2.3 eV for holes and 0.1 for electrons, against a measured 1.2 and 2.8 (Supardan and colleagues, 2019)."], "quench_ps": 13.8, "partly_crystallised": false, "density_g_cm3": 4.301, "optical_permittivity_zz": 2.614, "gap_ev": {"r2scan": 4.896, "hse06": 6.04, "dielectric_dependent_pbe0": 8.116, "dielectric_dependent_pbe0_with_vibrations": 7.811}, "cations": {"Lu": {"anions_around": 6.75, "median_bond_angstrom": 2.3}, "Si": {"anions_around": 4.036, "median_bond_angstrom": 1.625}}, "largest_force_left_ev_angstrom": 0.052, "structure_from_learned_potential": {"lattice_angstrom": [[11.605, 0.0, 0.0], [0.0, 11.605, 0.0], [0.0, 0.0, 11.605]], "sites_fractional": [["Lu", 0.457, 0.7705, 0.2365], ["O", 0.5431, 0.0743, 0.1316], ["O", 0.6207, 0.4171, 0.3727], ["O", 0.5562, 0.6008, 0.2676], ["O", 0.9688, 0.8817, 0.9125], ["O", 0.675, 0.7242, 0.6327], ["Lu", 0.7139, 0.4884, 0.2025], ["Lu", 0.3818, 0.3097, 0.2564], ["O", 0.3748, 0.4343, 0.7122], ["Si", 0.0697, 0.0274, 0.5756], ["O", 0.4173, 0.5636, 0.8913], ["O", 0.2198, 0.4423, 0.5284], ["Si", 0.4423, 0.0936, 0.8936], ["Si", 0.1297, 0.2975, 0.8425], ["O", 0.7482, 0.0278, 0.1969], ["O", 0.2057, 0.1835, 0.8646], ["O", 0.5189, 0.8403, 0.3914], ["Si", 0.4055, 0.0414, 0.131], ["O", 0.5207, 0.2773, 0.5467], ["O", 0.6909, 0.9567, 0.9796], ["Si", 0.5555, 0.3147, 0.9953], ["Lu", 0.2219, 0.5454, 0.3557], ["O", 0.1417, 0.9004, 0.2377], ["O", 0.3754, 0.9343, 0.2128], ["Lu", 0.8719, 0.2305, 0.7052], ["Si", 0.343, 0.6668, 0.9579], ["O", 0.8559, 0.3581, 0.2771], ["O", 0.4315, 0.7283, 0.0445], ["O", 0.747, 0.5149, 0.5592], ["O", 0.9416, 0.0946, 0.2809], ["O", 0.5104, 0.8783, 0.6178], ["O", 0.0159, 0.3464, 0.1123], ["O", 0.3651, 0.072, 0.7794], ["O", 0.0189, 0.7241, 0.3081], ["Si", 0.6965, 0.0211, 0.8478], ["Si", 0.2091, 0.7169, 0.7497], ["O", 0.2556, 0.4183, 0.1857], ["O", 0.2364, 0.6887, 0.2327], ["O", 0.1673, 0.9605, 0.8347], ["Si", 0.1209, 0.7674, 0.2186], ["Si", 0.9428, 0.6104, 0.3265], ["O", 0.106, 0.8933, 0.5298], ["Si", 0.2192, 0.8118, 0.5231], ["O", 0.5427, 0.5888, 0.5016], ["O", 0.2062, 0.5805, 0.7203], ["O", 0.4877, 0.3714, 0.1078], ["Si", 0.6476, 0.9821, 0.1177], ["Lu", 0.3275, 0.4251, 0.0215], ["O", 0.7339, 0.2335, 0.476], ["O", 0.6872, 0.3036, 0.0303], ["Lu", 0.2345, 0.0195, 0.3225], ["Si", 0.6071, 0.8256, 0.7048], ["Si", 0.5239, 0.5268, 0.3795], ["Si", 0.9504, 0.8219, 0.037], ["O", 0.9508, 0.5647, 0.4578], ["Si", 0.4795, 0.4834, 0.7924], ["O", 0.3264, 0.1419, 0.1909], ["O", 0.5379, 0.3914, 0.8779], ["Si", 0.6176, 0.2918, 0.441], ["Si", 0.0474, 0.8955, 0.7982], ["Lu", 0.0724, 0.5165, 0.0468], ["O", 0.9236, 0.3585, 0.5577], ["Si", 0.2262, 0.0738, 0.7821], ["O", 0.6653, 0.6005, 0.0466], ["O", 0.859, 0.5015, 0.0665], ["O", 0.972, 0.1405, 0.5695], ["O", 0.9303, 0.5505, 0.6791], ["O", 0.397, 0.4718, 0.3664], ["O", 0.9957, 0.9716, 0.6941], ["O", 0.9279, 0.918, 0.131], ["O", 0.9983, 0.2556, 0.8392], ["O", 0.9967, 0.5108, 0.8884], ["O", 0.3855, 0.0128, 0.994], ["O", 0.824, 0.3824, 0.8015], ["O", 0.5289, 0.2178, 0.3524], ["O", 0.2821, 0.7459, 0.8643], ["Si", 0.4614, 0.9106, 0.492], ["O", 0.0571, 0.7387, 0.0872], ["O", 0.578, 0.5388, 0.7154], ["Si", 0.8854, 0.0483, 0.165], ["Si", 0.7961, 0.6043, 0.9974], ["O", 0.1746, 0.3843, 0.9399], ["O", 0.7849, 0.1232, 0.8243], ["O", 0.4663, 0.0518, 0.4926], ["O", 0.8384, 0.7363, 0.0255], ["O", 0.5675, 0.0712, 0.8438], ["O", 0.3177, 0.2209, 0.4317], ["O", 0.0634, 0.312, 0.3524], ["O", 0.318, 0.8991, 0.4644], ["O", 0.5483, 0.7757, 0.8184], ["O", 0.7033, 0.9207, 0.749], ["O", 0.2119, 0.6902, 0.4621], ["Lu", 0.1455, 0.2619, 0.517], ["Si", 0.9921, 0.3728, 0.2462], ["O", 0.2719, 0.7909, 0.6511], ["O", 0.4539, 0.2185, 0.9595], ["O", 0.0789, 0.763, 0.764], ["O", 0.1254, 0.0875, 0.4498], ["Si", 0.2438, 0.4597, 0.6643], ["O", 0.599, 0.8543, 0.1464], ["Si", 0.8875, 0.4935, 0.56], ["Lu", 0.8995, 0.2115, 0.4056], ["Si", 0.8877, 0.5071, 0.8041], ["Lu", 0.8707, 0.2906, 0.9868], ["O", 0.2477, 0.588, 0.0209], ["O", 0.7933, 0.598, 0.8583], ["O", 0.8153, 0.6105, 0.2799], ["O", 0.1638, 0.3489, 0.7116], ["Lu", 0.6036, 0.7639, 0.9851], ["O", 0.8944, 0.1326, 0.0574], ["O", 0.1773, 0.0979, 0.6523], ["Si", 0.6396, 0.5936, 0.6026], ["Si", 0.4465, 0.1843, 0.4686], ["O", 0.0318, 0.5145, 0.2563]]}, "structure_after_r2scan": {"lattice_angstrom": [[11.879, -0.085, -0.172], [-0.085, 11.596, -0.157], [-0.172, -0.157, 11.412]], "sites_fractional": [["Lu", 0.4999, 0.7814, 0.2438], ["O", 0.5463, 0.0714, 0.146], ["O", 0.6145, 0.4117, 0.3638], ["O", 0.5488, 0.599, 0.268], ["O", 0.9567, 0.8772, 0.8982], ["O", 0.6695, 0.7194, 0.6352], ["Lu", 0.7019, 0.4732, 0.1893], ["Lu", 0.3669, 0.3025, 0.2511], ["O", 0.3709, 0.4393, 0.7091], ["Si", 0.0787, 0.0251, 0.57], ["O", 0.4224, 0.5817, 0.8845], ["O", 0.2131, 0.446, 0.5279], ["Si", 0.4508, 0.0766, 0.8886], ["Si", 0.1393, 0.3031, 0.8464], ["O", 0.7581, 0.0568, 0.1983], ["O", 0.2202, 0.1945, 0.8694], ["O", 0.5357, 0.8693, 0.3999], ["Si", 0.4136, 0.0296, 0.1331], ["O", 0.5257, 0.2863, 0.5447], ["O", 0.692, 0.9738, 0.9819], ["Si", 0.5511, 0.3106, 0.9993], ["Lu", 0.2184, 0.5349, 0.3535], ["O", 0.1383, 0.8803, 0.2422], ["O", 0.3835, 0.9219, 0.2135], ["Lu", 0.888, 0.2234, 0.7084], ["Si", 0.3577, 0.6854, 0.9594], ["O", 0.8527, 0.3429, 0.2628], ["O", 0.4511, 0.743, 0.0482], ["O", 0.744, 0.5093, 0.5705], ["O", 0.9589, 0.0968, 0.2757], ["O", 0.513, 0.8834, 0.6259], ["O", 0.0213, 0.3544, 0.1118], ["O", 0.3588, 0.0598, 0.7829], ["O", 0.983, 0.7281, 0.3066], ["Si", 0.6971, 0.0236, 0.8432], ["Si", 0.2147, 0.7232, 0.7526], ["O", 0.2537, 0.4224, 0.1784], ["O", 0.1708, 0.6492, 0.2158], ["O", 0.155, 0.9736, 0.8467], ["Si", 0.086, 0.7558, 0.2181], ["Si", 0.9229, 0.6057, 0.3317], ["O", 0.1188, 0.89, 0.5288], ["Si", 0.2289, 0.8102, 0.5189], ["O", 0.5429, 0.5801, 0.5035], ["O", 0.2076, 0.5845, 0.728], ["O", 0.4831, 0.3614, 0.1146], ["Si", 0.6581, 0.9969, 0.1235], ["Lu", 0.3414, 0.4433, 0.0168], ["O", 0.7233, 0.2221, 0.4532], ["O", 0.6821, 0.3166, 0.0332], ["Lu", 0.2376, 0.0044, 0.3157], ["Si", 0.6091, 0.8239, 0.7074], ["Si", 0.5201, 0.5197, 0.3766], ["Si", 0.9336, 0.8239, 0.0249], ["O", 0.9351, 0.5666, 0.4664], ["Si", 0.475, 0.4882, 0.7932], ["O", 0.3279, 0.1267, 0.1858], ["O", 0.5089, 0.3944, 0.8914], ["Si", 0.6115, 0.2873, 0.4311], ["Si", 0.0452, 0.8989, 0.7947], ["Lu", 0.0977, 0.5264, 0.0652], ["O", 0.9075, 0.3514, 0.5554], ["Si", 0.225, 0.0773, 0.7904], ["O", 0.6591, 0.5984, 0.039], ["O", 0.8436, 0.4962, 0.0667], ["O", 0.9831, 0.1398, 0.5582], ["O", 0.9384, 0.54, 0.6857], ["O", 0.3949, 0.4656, 0.3636], ["O", 0.9989, 0.9706, 0.6839], ["O", 0.9153, 0.9244, 0.1191], ["O", 0.0122, 0.2558, 0.8456], ["O", 0.999, 0.517, 0.908], ["O", 0.4036, 0.9963, 0.9926], ["O", 0.8389, 0.3756, 0.8081], ["O", 0.5126, 0.2134, 0.3494], ["O", 0.2886, 0.7618, 0.8689], ["Si", 0.4647, 0.9237, 0.5013], ["O", 0.0315, 0.7399, 0.079], ["O", 0.5796, 0.5287, 0.7211], ["Si", 0.892, 0.0589, 0.1582], ["Si", 0.7882, 0.5989, 0.9948], ["O", 0.1869, 0.3993, 0.9387], ["O", 0.7811, 0.1271, 0.8169], ["O", 0.4557, 0.0643, 0.5122], ["O", 0.8203, 0.7392, 0.017], ["O", 0.5659, 0.0551, 0.8239], ["O", 0.3154, 0.231, 0.435], ["O", 0.057, 0.3129, 0.354], ["O", 0.3281, 0.8958, 0.4642], ["O", 0.5514, 0.7766, 0.8207], ["O", 0.7114, 0.9132, 0.7533], ["O", 0.2209, 0.6933, 0.444], ["Lu", 0.1453, 0.2585, 0.5135], ["Si", 0.9856, 0.3712, 0.2458], ["O", 0.2788, 0.785, 0.6489], ["O", 0.4734, 0.1998, 0.9576], ["O", 0.0886, 0.7701, 0.7617], ["O", 0.1412, 0.0807, 0.4484], ["Si", 0.2403, 0.4638, 0.6665], ["O", 0.6295, 0.8641, 0.1552], ["Si", 0.8804, 0.4883, 0.5655], ["Lu", 0.8901, 0.2093, 0.3996], ["Si", 0.8984, 0.5039, 0.8131], ["Lu", 0.8755, 0.3049, 0.9914], ["O", 0.2692, 0.6056, 0.0255], ["O", 0.7961, 0.5886, 0.8541], ["O", 0.797, 0.5943, 0.2846], ["O", 0.1642, 0.3515, 0.7116], ["Lu", 0.6201, 0.7714, 0.9859], ["O", 0.8985, 0.1411, 0.0499], ["O", 0.1763, 0.0999, 0.6584], ["Si", 0.6381, 0.5859, 0.6088], ["Si", 0.4406, 0.1932, 0.4733], ["O", 0.0123, 0.512, 0.2675]]}, "run_times": ["r²SCAN and HSE06 on the channel's crystal in our DFT code (8 atoms): 8 s on 16 vCPUs (Intel Xeon).", "melt, quench and vibrations of the glass with PET-MAD, 6 runs (114 atoms): 1,814 to 2,369 s each on 4 vCPUs (AMD EPYC).", "r²SCAN relaxation of the glass in our DFT code, 6 runs (114 atoms): 344 to 899 s each on 16 vCPUs (Intel Xeon).", "levels of the glass in our DFT code, once with HSE06 and twice with dielectric-dependent PBE0, 6 runs (114 atoms): 477 to 920 s each on 16 vCPUs (Intel Xeon).", "melt and quench of the insulator on the channel with PET-MAD, 10 runs (277 atoms): 853 to 2,072 s each on 16 vCPUs (AMD EPYC, Intel Xeon).", "r²SCAN relaxation of the stack in our DFT code, 10 runs (373 atoms): 200 to 571 s each on 16 vCPUs (Intel Xeon)."]}